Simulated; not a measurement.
{"formula": "Si(CN2)2", "space_group": "Pn-3m", "property": "Seebeck coefficient against doping and temperature", "of": {"carriers": "electrons"}, "method": {"name": "Boltzmann equation at a constant relaxation time, on r²SCAN's bands with spin–orbit coupling", "program": "The DFT code and BoltzTraP2 26.3.1"}, "notes": ["BoltzTraP2 interpolated the bands from 107 k-points that symmetry leaves distinct, and misses further points near the edges by about 1 meV.", "Each mass is that of one parabolic band with as many electrons and the same conductivity or Seebeck coefficient.", "While one sign of carrier conducts, the coefficient depends on how the relaxation time changes with energy, and not on its length. The second set of values has scattering in proportion to the density of states, which in doped crystals missed measurements by more, nearly always falling short, and sometimes had the wrong sign.", "Doping only moves the Fermi level in the static crystal's bands, which is crude at 10²¹ per cm³. Phonon drag and polarons are left out, and whether the crystal can be so doped or so heated isn't calculated.", "The remaining notes are on the crystal's structure and ground state.", "The gap in r²SCAN is typically 20 to 30% too narrow, by our tests."], "caution": "Some of these results are doubtful; see the notes after them.", "values": {"net_doping_per_cm3": [1e+18, 1e+19, 1e+20, 1e+21], "seebeck_coefficient_microvolt_per_K": {"300 K": [-711, -512, -316, -128], "600 K": [-774, -576, -378, -181], "900 K": [-808, -609, -411, -213]}, "seebeck_coefficient_with_scattering_by_density_of_states_microvolt_per_K": {"300 K": [-667, -469, -275, -114], "600 K": [-772, -574, -377, -193], "900 K": [-817, -619, -421, -227]}, "conductivity_over_relaxation_time_1e18_per_ohm_m_s": {"300 K": [0.019, 0.19, 1.8, 16], "600 K": [0.015, 0.15, 1.5, 14], "900 K": [0.013, 0.13, 1.3, 13]}, "fermi_level_above_the_conduction_band_bottom_eV": {"300 K": [-0.15, -0.09, -0.03, 0.04], "600 K": [-0.36, -0.24, -0.12, 0.02], "900 K": [-0.58, -0.4, -0.22, -0.02]}, "conductivity_mass_in_electron_masses": {"300 K": [1.5, 1.5, 1.5, 1.7], "600 K": [1.9, 1.9, 1.9, 2.0], "900 K": [2.1, 2.1, 2.1, 2.2]}, "seebeck_mass_in_electron_masses": {"300 K": [5.4, 5.4, 5.3, 4.9], "600 K": [4.4, 4.4, 4.4, 4.1], "900 K": [3.8, 3.8, 3.8, 3.6]}, "highest_power_factor_over_relaxation_time_1e10_W_per_m_K2_s": {"300 K": 29, "600 K": 46, "900 K": 58}, "doping_at_that_power_factor_per_cm3": {"300 K": 6e+20, "600 K": 1e+21, "900 K": 1e+21}, "seebeck_coefficient_at_that_power_factor_microvolt_per_K": {"300 K": -173, "600 K": -181, "900 K": -213}, "gap_of_these_bands_eV": 4.82}, "structure": {"origin_choice": 2, "cell": {"a": 6.641}, "sites": [["Si", "2a", 0.25, 0.25, 0.25], ["C", "4b", 0, 0, 0], ["N", "8e", 0.1043, 0.1043, 0.1043]], "relaxed_in": "r²SCAN", "starting_structure": "a calculated one from the Materials Project"}, "ground_state": {"method": "r²SCAN", "program": "dft", "energy_above_hull_meV_per_atom": 222, "magnetic_order": "none"}, "notes_on_the_results": {"notes": ["The bands have a gap of 4.82 eV, against a gap of 4.82 eV without spin–orbit coupling.", "Within 0.3 eV of their bottom, the conduction bands have minima at a point near k = (0.27, 0.27, 0.27) (8 valleys), at R (one valley, shared by 2 bands, 0.07 eV higher) and at Γ (one valley, shared by 3 bands, 0.17 eV higher). Here k is in the reciprocal axes of the conventional cell. Valleys with a barrier of under 15 meV between them count as one.", "The highest power factor is sought among the dopings of 10¹⁷ to 10²¹ per cm³ that give the coefficient the carriers' own sign, and leave the Fermi level within 0.5 eV of the gap. At 600 and 900 K it is still rising at one of those limits."], "on_the_method": {"known_error": "In our only tests with gaps over 1 eV in r²SCAN, on three oxides and TiCoSb, whose gaps reach 2.2 eV, it fell short of all 14 measured coefficients, typically by a third."}}, "run_times": {"this_property": ["r²SCAN+SOC single point with band energies, 3 runs (14 atoms, 32 k-points): from 5 s (bands at 14 k-points) to 13 s (bands at 52 k-points) on 16 vCPUs (AMD EPYC), summing to 31 s.", "BoltzTraP2, band interpolation and Boltzmann transport (14 atoms, 10 bands, 107 irreducible k-points): 4 s on 4 vCPUs (AMD EPYC).", "BoltzTraP2, band interpolation and search for valleys (14 atoms, 10 bands, 107 irreducible k-points): 2 s on 4 vCPUs (AMD EPYC).", "Together these used 8.7 vCPU-minutes."]}}